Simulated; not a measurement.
{"formula": "Na2Ni3O7", "space_group": "P-1", "property": "relaxed structure and formation energy", "method": {"name": "r²SCAN+U (U = 2.4 eV on Ni)", "program": "dft", "known_error": "On oxides and halides with a U in our tests, it missed measured formation enthalpies by 0.03 eV per atom and volumes by 1% on average. Its competing phases and elements may have used any of our builds. Put on one zero, their energies agreed within 0.13 meV per atom in nine of ten, but about one magnetic run in fifty ended in another state."}, "notes": ["The hull is built from a list of measured and predicted phases of these elements, in the same method. Most of those were relaxed by a learned potential and then loosely by DFT, which in a few left the potential's cell as it was.", "The energies of the metals with a U, and of O₂, F₂ and Cl₂, each have a shift that is fitted to measured formation enthalpies.", "A label such as Na1 counts that element's sites, in the structure's order.", "The formation energy is relative to bcc Na, Ni's fitted energy and O₂'s fitted energy.", "In a compound of low-spin Fe, Co or Ni without moments, the gap in r²SCAN+U can be too wide as well as too narrow."], "caution": "Some of these results are doubtful; see the notes after them.", "structure": {"cell": {"a": 6.346, "b": 6.903, "c": 7.343, "alpha": 110.79, "beta": 101.09, "gamma": 112.36}, "sites": [["Na", "2i", 0.1769, 0.1851, 0.3836], ["Na", "2i", 0.245, 0.3012, -0.0258], ["Ni", "2i", 0.1414, 0.6425, 0.4245], ["Ni", "2i", 0.2838, 0.7836, 0.8584], ["Ni", "2i", 0.4292, 0.9235, 0.2827], ["O", "2i", 0.0457, 0.3596, 0.1972], ["O", "2i", 0.1134, 0.7976, 0.2732], ["O", "2i", 0.1901, 0.5145, 0.6122], ["O", "2i", 0.236, 0.9163, 0.6788], ["O", "2i", 0.3692, 0.6778, 0.0404], ["O", "2i", 0.377, 0.0551, 0.1079], ["O", "2i", 0.4699, 0.7944, 0.4612]], "relaxed_in": "r²SCAN+U (U = 2.4 eV on Ni)", "before_relaxation": {"source": "a guess, made by putting other elements into another crystal's structure, and relaxing or resizing it with learned potentials", "space_group": "P-1", "cell": {"a": 6.611, "b": 6.647, "c": 7.368, "alpha": 103.52, "beta": 109.05, "gamma": 111.88}, "sites": [["Na", "2i", 0.1642, 0.1714, 0.436], ["Na", "2i", 0.2411, 0.3148, 0.0224], ["Ni", "2i", 0.1412, 0.6405, 0.4239], ["Ni", "2i", 0.2844, 0.7856, 0.858], ["Ni", "2i", 0.4276, 0.9262, 0.284], ["O", "2i", 0.0442, 0.3565, 0.2205], ["O", "2i", 0.1136, 0.8002, 0.2535], ["O", "2i", 0.189, 0.5133, 0.6321], ["O", "2i", 0.2377, 0.9159, 0.6533], ["O", "2i", 0.3723, 0.684, 0.0645], ["O", "2i", 0.3806, 0.0562, 0.0863], ["O", "2i", 0.4688, 0.7941, 0.4819]]}}, "values": {"formation_energy_eV_per_atom": -1.08, "energy_above_hull_meV_per_atom": 51, "band_gap_eV": 1.27, "gap_is_direct": false, "least_direct_gap_eV": 1.31, "density_g_per_cm3": 4.31, "volume_Å3_per_atom": 10.73, "magnetic_order": "none", "dimensions_of_bonding": 3, "is_polar": false, "nearest_neighbours_Å": {"Ni–O": 1.81, "Na–O": 2.24}, "neighbours": {"Na1": "6 O (5 at 2.24 to 2.35 and 1 at 2.66 Å) [distorted NaO₆ trigonal prism]", "Na2": "6 O at 2.24 to 2.74 Å [distorted NaO₆ trigonal prism]", "Ni1, Ni2 and Ni3": "6 O at 1.81 to 1.93 Å [NiO₆ octahedron, angles 82 to 98°]", "O1, O2 and O5": "2 Ni at 1.81 to 1.83 Å (98 to 99° apart) and 2 Na at 2.24 to 2.42 Å", "O3 and O7": "3 Ni at 1.85 to 1.93 Å and 1 Na at 2.24 to 2.26 Å", "O4": "3 Ni (2 at 1.89 and 1 at 1.90 Å) and 2 Na at 2.34 and 2.74 Å", "O6": "3 Ni (1 at 1.86, 1 at 1.88 and 1 at 1.93 Å) and 2 Na at 2.55 and 2.66 Å"}, "shortest_distances_of_other_pairs_Å": {"Ni–Ni": 2.75, "Na–Ni": 2.84, "Na–Na": 3.09}, "lowest_mixture_of_other_formulas": [{"formula": "NaNi2O4", "space_group": "P2_1/m", "share_of_atoms": 0.583, "formation_energy_eV_per_atom": -1.155, "structure_is_from": "our own calculations"}, {"formula": "Na2Ni3O6", "space_group": "C2/m", "share_of_atoms": 0.306, "formation_energy_eV_per_atom": -1.23, "structure_is_by_analogy": true}, {"formula": "NaO3", "space_group": "Imm2", "share_of_atoms": 0.111, "formation_energy_eV_per_atom": -0.729, "structure_is_from": "the Materials Project"}], "energy_above_that_mixture_meV_per_atom": 51}, "notes_on_the_results": {"notes": ["DFT reaches this structure both by itself and after a learned potential has taken the relaxation's first steps. No distortion of lower symmetry was looked for, except any that an order of spins or orbitals brings, so the crystal may be unstable against one.", "The crystal's relaxation moved far from the starting structure.", "Through its 6 O, Na1 shares a face with 1 Ni, edges with 2 Na and 3 Ni, and corners with 7 Ni. Through its 6 O, Na2 shares edges with 3 Na and 3 Ni, and corners with 8 Ni. Through its 6 O, Ni1 shares edges with 2 Na and 5 Ni, and corners with 5 Na. Through its 6 O, Ni2 shares edges with 3 Na and 5 Ni, and corners with 5 Na. Through its 6 O, Ni3 shares a face with 1 Na, edges with 1 Na and 5 Ni, and corners with 5 Na.", "Another structure of this formula, one from the Materials Project in space group P1, lies 30 meV per atom above the crystal.", "No moments survive from a start with parallel spins.", "Occupations of the d shells' natural orbitals, out of 1 for each spin, with U = 2.4 eV on Ni: Ni1, 1.00, 0.99 × 2, 0.54, 0.52 in both spins; Ni2, 1.00, 0.99 × 2, 0.55, 0.52 in both spins; Ni3, 1.00, 0.99 × 2, 0.55, 0.52 in both spins.", "The band gap is indirect, from the zone-boundary point k = (0, 0.5, 0) to a point near k = (0.17, −0.42, 0.4). The least direct gap lies at a point near k = (0.15, −0.47, 0.43). Here k is in the reciprocal axes of the conventional cell."]}, "run_times": {"relaxation_and_ground_state": ["The learned potential PET-OMat, first guess at the structure, which DFT may not use (24 atoms): 13 s on 4 vCPUs (AMD EPYC).", "r²SCAN+U single point, 4 runs (24 atoms): from 11 s to 26 s (both of those: 36 k-points, spin-polarised) on 16 vCPUs, summing to 87 s.", "r²SCAN+U relaxation, 3 runs (24 atoms): from 9 s (3×3×3 k-mesh, 2 steps) to 12 s (3×3×3 k-mesh, 8 steps) on 16 vCPUs, summing to 31 s.", "r²SCAN+U single point with band energies, 2 runs (24 atoms, 150 k-points): 29 s (bands at 181 k-points) and 38 s (bands at 83 k-points) on 16 vCPUs (Intel Xeon).", "Together these used 50 vCPU-minutes."]}}